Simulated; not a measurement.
{"material": "amorphous Hf₃₅Ti₃₅Zr₃₀ oxide", "nominal_atomic_percent": {"Hf": 11.67, "O": 66.67, "Ti": 11.67, "Zr": 10.0}, "how_its_cells_were_made": "The learned potential PET-MAD-S 1.6 cooled 6 melts of about 101 atoms (starting temperature 4100 to 4500 K) at 91 to 98 K/ps, with its pressure corrected to DFT's, to 45% of their starting temperature, and then to 300 K in a few ps. VASP, in r²SCAN+rVV10 without spin, then relaxed each glass's atoms and volume at 0 K. Springs kept the hot anions from pairing. So fast a quench leaves more disorder than a real glass has, and the composition may really crystallise or unmix.", "cell": "Number 6 of 6. One cell's values scatter about the glass's.", "atoms_in_the_cell": {"Hf": 12, "O": 68, "Ti": 12, "Zr": 10}, "structure": {"method": "A learned potential's quench, last relaxed in r²SCAN+rVV10 by our DFT code.", "cubic_cell_side_angstrom": 10.565, "positions_angstrom": {"Hf": [[8.42, 5.58, 6.62], [1.02, 5.37, 4.89], [3.07, 4.47, 2.25], [5.96, 1.64, 6.95], [1.45, 2.31, 4.31], [0.93, 0.05, 7.5], [2.6, 9.61, 10.56], [0.6, 1.37, 1.15], [9.03, 2.34, 6.87], [7.87, 3.88, 9.56], [5.87, 6.48, 2.06], [2.75, 7.66, 3.18]], "O": [[1.08, 9.91, 1.34], [8.99, 9.19, 2.65], [7.13, 8.24, 5.41], [0.32, 1.99, 7.69], [5.09, 4.53, 2.84], [5.66, 2.8, 5.32], [9.41, 9.2, 5.33], [7.84, 0.79, 6.35], [1.19, 8.0, 10.26], [0.13, 1.02, 3.15], [1.73, 5.06, 0.51], [3.38, 9.11, 4.64], [7.3, 5.58, 8.48], [9.69, 6.24, 5.15], [9.06, 7.77, 10.12], [6.85, 10.54, 8.46], [7.93, 0.77, 3.35], [2.65, 1.91, 6.02], [1.19, 10.56, 5.37], [2.93, 9.92, 7.12], [0.76, 6.0, 8.65], [2.6, 4.02, 4.3], [5.46, 10.03, 3.42], [2.17, 7.0, 5.19], [4.78, 5.67, 9.41], [4.08, 3.35, 0.76], [2.78, 1.0, 1.08], [3.1, 6.77, 7.82], [9.52, 10.06, 8.24], [7.13, 3.02, 7.76], [4.33, 0.24, 9.95], [3.5, 9.13, 1.88], [1.22, 2.56, 10.2], [6.55, 5.59, 5.95], [1.65, 5.91, 2.92], [7.17, 3.29, 2.95], [9.39, 4.22, 7.7], [3.77, 6.39, 1.47], [7.14, 5.43, 0.52], [9.63, 2.81, 1.6], [7.1, 10.23, 0.49], [4.29, 2.18, 8.0], [6.7, 2.73, 0.08], [10.47, 4.08, 3.69], [9.63, 0.06, 0.41], [8.88, 2.04, 9.23], [5.47, 1.31, 1.94], [1.79, 0.33, 9.25], [0.81, 8.46, 3.34], [6.55, 7.99, 8.42], [1.62, 3.0, 2.22], [4.69, 7.13, 3.74], [1.33, 4.27, 6.55], [4.26, 4.77, 6.53], [6.81, 8.19, 2.87], [2.68, 3.95, 8.74], [7.3, 5.86, 3.45], [4.72, 7.89, 6.36], [8.2, 3.74, 5.3], [6.21, 7.75, 0.43], [3.86, 8.24, 9.82], [3.06, 1.08, 3.74], [1.0, 8.48, 7.46], [9.01, 7.39, 7.49], [9.69, 4.55, 10.26], [10.14, 2.09, 5.24], [5.19, 0.01, 5.93], [9.71, 6.62, 2.08]], "Ti": [[3.43, 0.2, 5.55], [10.55, 9.89, 4.14], [10.53, 7.55, 8.65], [7.41, 6.87, 9.9], [3.1, 3.55, 6.93], [8.45, 0.38, 9.66], [7.12, 10.12, 2.4], [2.82, 8.05, 6.58], [6.45, 4.21, 4.53], [3.99, 0.32, 2.42], [5.84, 3.03, 1.59], [5.44, 8.56, 4.65]], "Zr": [[0.59, 3.91, 8.81], [7.97, 9.29, 6.95], [10.22, 8.53, 1.17], [5.66, 9.36, 9.75], [3.28, 2.13, 9.85], [5.23, 6.24, 7.52], [0.03, 4.73, 1.6], [2.98, 6.29, 9.87], [8.97, 2.51, 3.53], [8.58, 7.39, 3.75]]}}, "density": {"method": "The volume that VASP's r²SCAN+rVV10 gave after the learned potential's quench.", "known_error": "It was 4% from the measured density (root mean square) in 45 oxide glasses and dense films.", "g_per_cm3": 6.64}, "thermal_conductivity": {"method": "Calculated by the harmonic theory of Allen and Feldman, in r²SCAN+rVV10 without spin, by our plane-wave PAW DFT code. That relaxed the cell's atoms again at its volume, to 0.003 eV/Å, and found its force constants by perturbation theory, at 500 eV and Γ. They were interpolated to 4×4×4 wavevectors, with the long-ranged forces of the Born charges. A mode's diffusivity sums its couplings to the others by the heat flux, and we gave that sum's delta function a Gaussian's standard deviation of 1.2 meV, which is four spacings of the lower half of the modes. The modes have Bose–Einstein statistics, and the structure is frozen at every temperature. Anharmonicity, the long free paths of sound waves, any electrons' heat and a film's interfaces are left out.", "known_error": "It usually reads low, and it failed its check on films. For about 55 bulk oxide glasses at room temperature, it gave a median 0.8 of the measured value, and 0.65 to 1.1 for eight in ten. About a quarter of those were measured as diffusivities, which we multiplied by our own heat capacities. For 19 oxide and nitride films the median was 0.8 too, but that range was 0.5 to 1.6, and it predicted the changes between one laboratory's films no better than assuming none. In–Zn and In–Ga–Zn oxides read 0.45 to 0.75, and no oxide of Hf or Zr could be checked. Other temperatures are nearly unchecked, and the cold values can be much lower still, as Si₃N₄'s was at 100 K.", "at_300_k_w_per_m_k": 1.03, "along_x_y_and_z_at_300_k_w_per_m_k": [1.05, 1.0, 1.03], "by_temperature_w_per_m_k": {"100 K": 0.458, "150 K": 0.671, "200 K": 0.83, "250 K": 0.945, "300 K": 1.03, "400 K": 1.13, "500 K": 1.19, "600 K": 1.23}}, "dielectric_response": {"method": "Perturbation theory in r²SCAN+rVV10 by our DFT code, on a shifted 2×2×2 mesh, with the ions' part from the harmonic modes at Γ. One soft mode can dominate that part in a cell.", "known_error": "These weren't themselves checked against measurements. In 356 oxide cells both constants were a median 2% above those of a method in VASP, whose static constant erred by about 25% against measured oxides. That one was 1.6 to 1.8 times too high for five of nine films with much La or Zr, and only 0.4 to 0.6 of the four highest measured constants, those of Nb₂O₅, SrTa₂O₆, LaLuO₃ and a bismuth borate.", "electronic_dielectric_constant": 5.03, "static_dielectric_constant": 24.8, "mean_born_charges_e": {"Hf": 5.22, "O": -2.57, "Ti": 4.85, "Zr": 5.42}}, "run_times": ["r²SCAN+rVV10 relaxation, perturbation theory with a field and Allen–Feldman sums in our DFT code (102 atoms): 641 s on 16 vCPUs (AMD EPYC)."]}